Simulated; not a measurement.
{"formula": "BaAg4As3", "space_group": "P4/mmm", "property": "orbital make-up of the electronic states", "method": {"name": "r²SCAN, with Löwdin's projections of the states", "program": "our DFT code", "known_error": "In our tests on 61 crystals, our DFT code and VASP agreed within 0.05 eV on a centre and 1 point on a share nine times in ten, but another choice of orbitals often changes a share by 10 to 60% of itself, and typically moves a centre by 0.1 eV, or by 0.3 for an early metal's d and 0.7 for a metal's p."}, "notes": ["Our DFT code projects the states on free atoms' orbitals, made orthogonal by Löwdin's method, and our own script averages over energy, so counts and shares are approximate.", "A shell's centre is the mean energy of the middle 80% of its filled states, over all its element's atoms, and its marks are the means around their 10% and 90% points. Its count includes its share of the bonds, so a formally empty shell has one too.", "Energies are from the Fermi level, and states are counted down to −12 eV, or −17 for Ba 5p, As 4s and As 4p. A shell may have gaps between its marks, so its centre is a mean and needn't be a level. Weight in a distant band can pull a mark far out, and the centre too.", "Densities of states are of both spins, and are converged to about 5%, except beside narrow peaks and in dips. Those at the Fermi level are averaged over about 0.1 eV, so beside a steep edge they take in its tail.", "The rest of the states lies in shells that aren't named, such as most elements' outer s, or in no orbital, as between the atoms. Most metals' empty p shells aren't projected on, so their neighbours' counts and shares take in part of that weight.", "The empty d shell of Ba is projected on for the shares, and not for the counts.", "The d shell of Ba is wide enough to take in part of the neighbours' states, so its weight at the Fermi level can be too high.", "These states are calculated without spin–orbit coupling, which would split Ba 5p."], "values": {"filled_shells": {"Ba 5p": {"electrons_per_atom": 6.0, "centre_eV": -13.71, "lower_mark_eV": -14.1, "upper_mark_eV": -12.7}, "Ag 4d": {"electrons_per_atom": 9.8, "centre_eV": -4.69, "lower_mark_eV": -5.6, "upper_mark_eV": -3.3}, "As 4s": {"electrons_per_atom": 1.8, "centre_eV": -11.07, "lower_mark_eV": -12.8, "upper_mark_eV": -5.6}, "As 4p": {"electrons_per_atom": 4.1, "centre_eV": -3.2, "lower_mark_eV": -6.1, "upper_mark_eV": -0.7}}, "states_at_the_fermi_level_per_eV_per_atom": 0.27, "mean_states_per_eV_per_atom_in_ranges_from_the_fermi_level": {"−1.5 to 0 eV": 0.37, "−0.3 to 0 eV": 0.3, "0 to 0.3 eV": 0.29, "0 to 1.5 eV": 0.24}, "shares_at_the_fermi_level_percent": {"As 4p": 67, "Ag 4d": 17, "Ba 5d": 6, "As 4s": 3, "the rest": 8}, "states_at_the_fermi_level_per_eV_per_atom_of_its_element": {"Ba 5d": 0.13, "Ag 4d": 0.093, "As 4s": 0.02, "As 4p": 0.49}}, "structure": {"cell": {"a": 4.587, "c": 8.46}, "sites": [["Ba", "1a", 0, 0, 0], ["Ag", "4i", 0, 0.5, 0.3262], ["As", "1b", 0, 0, 0.5], ["As", "2h", 0.5, 0.5, 0.1467]], "relaxed_in": "r²SCAN", "starting_structure": "a calculated one from the Alexandria database"}, "ground_state": {"method": "r²SCAN", "program": "our DFT code", "energy_above_hull_meV_per_atom": 57, "magnetic_order": "none"}, "notes_on_the_results": {"notes": ["Within 1.5 eV of the Fermi level the density of states, per eV and atom and averaged over about 0.1 eV, is highest (0.52) at +1.35 eV. Within 1.5 eV of the Fermi level it is lowest (0.089) at +0.75 eV."]}, "run_times": {"this_property": ["Our DFT code, r²SCAN single point with density of states, 2 runs (8 atoms, 320 k-points, 1,568-point k-mesh for the density of states): 15 s each on 16 vCPUs (AMD EPYC).", "Of these, the runs added for the analysis of the shells (methods run: r²SCAN) used 4.0 vCPU-minutes.", "Of these, the runs added for the analysis of the Fermi level (methods run: r²SCAN) used 4.0 vCPU-minutes.", "A calculation may also rest on runs that weren't added for it."]}}